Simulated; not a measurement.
{"formula": "C17H15BrN2O2", "space_group": "P-1", "property": "electric field gradients and quadrupole couplings", "method": {"name": "r²SCAN+rVV10", "program": "dft", "known_error": "In our tests on 74 crystals, 83 quadrupole couplings of various elements lay typically 10% from the measured ones, and within 25% four times in five, though small ones can be far off."}, "notes": ["The gradients are for atoms at rest. Vzz is the tensor's principal value of largest size. A coupling is the size of eQVzz/h, for the isotope's tabulated quadrupole moment Q (Stone, IAEA, INDC(NDS)-0833, 2021). A site's number counts its element's sites in the structure's order.", "Our tests had no ²H, and no ¹⁴N in a molecule. Where water or a CH₃, NH₃ or NH₄ group turns, a measured coupling is an average, and can be far smaller.", "The remaining notes are on the crystal's structure and ground state.", "In a crystal of molecules, the gap in r²SCAN+rVV10 was typically 35 to 45% narrower than by G₀W₀ in our tests."], "caution": "Some of these results are doubtful; see the notes after them.", "values": {"sites": {"C1": {"Vzz_1e21_V_per_m2": -3.52, "asymmetry": 0.41}, "C2": {"Vzz_1e21_V_per_m2": 3.28, "asymmetry": 0.11}, "C3": {"Vzz_1e21_V_per_m2": 2.5, "asymmetry": 0.25}, "C4": {"Vzz_1e21_V_per_m2": 2.43, "asymmetry": 0.23}, "C5": {"Vzz_1e21_V_per_m2": 3.11, "asymmetry": 0.11}, "C6": {"Vzz_1e21_V_per_m2": 1.95, "asymmetry": 0.79}, "C7": {"Vzz_1e21_V_per_m2": 2.42, "asymmetry": 0.21}, "C8": {"Vzz_1e21_V_per_m2": 4.97, "asymmetry": 0.2}, "C9": {"Vzz_1e21_V_per_m2": 3.2, "asymmetry": 0.84}, "C10": {"Vzz_1e21_V_per_m2": 3.04, "asymmetry": 0.06}, "C11": {"Vzz_1e21_V_per_m2": -2.85, "asymmetry": 0.54}, "C12": {"Vzz_1e21_V_per_m2": 2.67, "asymmetry": 0.12}, "C13": {"Vzz_1e21_V_per_m2": 0.91, "asymmetry": 0.23}, "C14": {"Vzz_1e21_V_per_m2": 3.07, "asymmetry": 0.12}, "C15": {"Vzz_1e21_V_per_m2": -2.36, "asymmetry": 0.26}, "C16": {"Vzz_1e21_V_per_m2": 3.62, "asymmetry": 0.44}, "C17": {"Vzz_1e21_V_per_m2": 2.37, "asymmetry": 0.22}, "H1": {"Vzz_1e21_V_per_m2": 2.88, "asymmetry": 0.06, "isotope": "2H", "quadrupole_coupling_size_MHz": 0.199, "highest_NQR_line_MHz": 0.153}, "H2": {"Vzz_1e21_V_per_m2": 2.9, "asymmetry": 0.06, "isotope": "2H", "quadrupole_coupling_size_MHz": 0.2, "highest_NQR_line_MHz": 0.153}, "H3": {"Vzz_1e21_V_per_m2": 2.75, "asymmetry": 0.05, "isotope": "2H", "quadrupole_coupling_size_MHz": 0.19, "highest_NQR_line_MHz": 0.145}, "H4": {"Vzz_1e21_V_per_m2": 2.59, "asymmetry": 0.07, "isotope": "2H", "quadrupole_coupling_size_MHz": 0.179, "highest_NQR_line_MHz": 0.137}, "H5": {"Vzz_1e21_V_per_m2": 2.7, "asymmetry": 0.06, "isotope": "2H", "quadrupole_coupling_size_MHz": 0.187, "highest_NQR_line_MHz": 0.143}, "H6": {"Vzz_1e21_V_per_m2": 2.84, "asymmetry": 0.02, "isotope": "2H", "quadrupole_coupling_size_MHz": 0.196, "highest_NQR_line_MHz": 0.148}, "H7": {"Vzz_1e21_V_per_m2": 2.84, "asymmetry": 0.07, "isotope": "2H", "quadrupole_coupling_size_MHz": 0.197, "highest_NQR_line_MHz": 0.151}, "H8": {"Vzz_1e21_V_per_m2": 2.87, "asymmetry": 0.05, "isotope": "2H", "quadrupole_coupling_size_MHz": 0.198, "highest_NQR_line_MHz": 0.151}, "H9": {"Vzz_1e21_V_per_m2": 2.92, "asymmetry": 0.07, "isotope": "2H", "quadrupole_coupling_size_MHz": 0.201, "highest_NQR_line_MHz": 0.155}, "H10": {"Vzz_1e21_V_per_m2": 2.79, "asymmetry": 0.05, "isotope": "2H", "quadrupole_coupling_size_MHz": 0.193, "highest_NQR_line_MHz": 0.147}, "H11": {"Vzz_1e21_V_per_m2": 2.87, "asymmetry": 0.07, "isotope": "2H", "quadrupole_coupling_size_MHz": 0.198, "highest_NQR_line_MHz": 0.152}, "H12": {"Vzz_1e21_V_per_m2": 2.65, "asymmetry": 0.05, "isotope": "2H", "quadrupole_coupling_size_MHz": 0.183, "highest_NQR_line_MHz": 0.139}, "H13": {"Vzz_1e21_V_per_m2": 2.88, "asymmetry": 0.06, "isotope": "2H", "quadrupole_coupling_size_MHz": 0.199, "highest_NQR_line_MHz": 0.152}, "H14": {"Vzz_1e21_V_per_m2": 2.89, "asymmetry": 0.07, "isotope": "2H", "quadrupole_coupling_size_MHz": 0.2, "highest_NQR_line_MHz": 0.153}, "H15": {"Vzz_1e21_V_per_m2": 2.76, "asymmetry": 0.03, "isotope": "2H", "quadrupole_coupling_size_MHz": 0.191, "highest_NQR_line_MHz": 0.145}, "O1": {"Vzz_1e21_V_per_m2": -16.4, "asymmetry": 0.03, "isotope": "17O", "quadrupole_coupling_size_MHz": 10.1, "highest_NQR_line_MHz": 3.04}, "O2": {"Vzz_1e21_V_per_m2": 16.4, "asymmetry": 0.69, "isotope": "17O", "quadrupole_coupling_size_MHz": 10.2, "highest_NQR_line_MHz": 2.83}, "N1": {"Vzz_1e21_V_per_m2": -6.27, "asymmetry": 0.84, "isotope": "14N", "quadrupole_coupling_size_MHz": 3.1, "highest_NQR_line_MHz": 2.97}, "N2": {"Vzz_1e21_V_per_m2": -8.08, "asymmetry": 0.12, "isotope": "14N", "quadrupole_coupling_size_MHz": 3.99, "highest_NQR_line_MHz": 3.12}, "Br": {"Vzz_1e21_V_per_m2": 74.5, "asymmetry": 0.12, "Vzz_axis": "towards a neighbouring C", "isotope": "79Br", "quadrupole_coupling_size_MHz": 556, "highest_NQR_line_MHz": 279}}}, "structure": {"cell": {"a": 5.641, "b": 10.525, "c": 13.668, "alpha": 69.24, "beta": 78.22, "gamma": 87.04}, "sites": [["C", "2i", -0.0182, 0.1311, 0.1043], ["C", "2i", 0.0362, 0.9478, 0.7076], ["C", "2i", 0.1435, 0.8803, 0.7941], ["C", "2i", 0.1494, 0.5179, 0.2607], ["C", "2i", 0.1728, 0.42, 0.213], ["C", "2i", 0.1898, 0.9935, 0.278], ["C", "2i", 0.2087, 0.0753, 0.088], ["C", "2i", 0.2544, 0.3172, 0.5532], ["C", "2i", 0.2999, 0.937, 0.3739], ["C", "2i", 0.3111, 0.0048, 0.1755], ["C", "2i", 0.346, 0.603, 0.2458], ["C", "2i", 0.3902, 0.4074, 0.1479], ["C", "2i", 0.388, 0.7057, 0.585], ["C", "2i", 0.4146, 0.5065, 0.8686], ["C", "2i", 0.4504, 0.7195, 0.3476], ["C", "2i", 0.4359, 0.2222, 0.5184], ["C", "2i", 0.4352, 0.4099, 0.8197], ["H", "2i", -0.0221, 0.5313, 0.3082], ["H", "2i", 0.0186, 0.3548, 0.2255], ["H", "2i", 0.1255, 0.9545, 0.6277], ["H", "2i", 0.0869, 0.2662, 0.605], ["H", "2i", 0.2159, 0.4044, 0.4864], ["H", "2i", 0.2363, 0.7704, 0.5968], ["H", "2i", 0.3188, 0.8344, 0.7831], ["H", "2i", 0.2451, 0.514, 0.9204], ["H", "2i", 0.3047, 0.0877, 0.0079], ["H", "2i", 0.3194, 0.6113, 0.5838], ["H", "2i", 0.2826, 0.3433, 0.8329], ["H", "2i", 0.3505, 0.1348, 0.5139], ["H", "2i", 0.4062, 0.3332, 0.1086], ["H", "2i", 0.4883, 0.9614, 0.1634], ["H", "2i", 0.4802, 0.6801, 0.6521], ["O", "2i", 0.2734, 0.9946, 0.4389], ["O", "2i", 0.3779, 0.3684, 0.6157], ["N", "2i", 0.3102, 0.7052, 0.2905], ["N", "2i", 0.441, 0.8229, 0.3898], ["Br", "2i", 0.1575, 0.7719, 0.0154]], "relaxed_in": "r²SCAN+rVV10", "starting_structure": "a measured one from the Crystallography Open Database"}, "ground_state": {"method": "r²SCAN+rVV10", "program": "dft", "energy_above_hull_meV_per_atom": 244, "magnetic_order": "none"}, "notes_on_the_results": {"notes": ["By Löwdin's projections, Br's p orbital along the axis of Vzz holds 1.19 electrons, and the two across it 1.94 each on average. These counts move charge from anions to cations, so they compare only between sites with like neighbours, and to about 0.03 electron. In our tests such counts followed large changes of a gradient, but not always those of about 10%.", "Where the asymmetry is near 1, Vzz's sign and axis say little.", "The remaining notes are on the crystal's structure and ground state.", "Its volume ends 7% smaller than in the measured structure from which it began. The calculation leaves out thermal and zero-point expansion."]}, "run_times": {"this_property": ["r²SCAN+rVV10 single point with electric field gradients (74 atoms, 72 k-points): 43 s on 16 vCPUs (AMD EPYC).", "r²SCAN+rVV10 single point (74 atoms, 72 k-points): 57 s on 16 vCPUs (AMD EPYC).", "Together these used 27 vCPU-minutes."]}}